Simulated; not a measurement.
{"formula": "Ca2Nb2O7", "space_group": "Cmc2_1", "property": "spin–orbit splittings at the band edges", "method": {"name": "r²SCAN with spin–orbit coupling", "program": "dft", "known_error": "In our tests on 11 semiconductors with no atom heavier than tellurium, r²SCAN's split-off energies were typically 5% under the measured ones (in Carrier and Wei, arXiv:cond-mat/0403409), while its gaps are usually too narrow, and its spin splittings have had only one test against measurement (Sakano et al., arXiv:1205.3005)."}, "notes": ["The bands, and so the gap, were made self-consistent with spin–orbit coupling, with no atom moved.", "Coordinates of k are in the reciprocal axes of the conventional cell.", "The remaining notes are on the crystal's structure and ground state.", "In a wide-gap oxide of Ti, V, Nb, Ta, Mo or W, the gap in r²SCAN is typically 0 to 15% below the measured edge of absorption, by our tests."], "values": {"r²SCAN_gap_without_the_coupling_eV": 3.45, "r²SCAN_gap_with_the_coupling_eV": 3.45, "valence_top_at": "near k = (0.5, 0.17, 0)", "conduction_bottom_at": "Γ", "valence_spin_splitting_meV": 0, "valence_spin_splitting_coefficient_α_eV_Å": "under 0.05", "conduction_spin_splitting_meV": 0, "conduction_spin_splitting_coefficient_α_eV_Å": 0.07}, "measured": ["Measured on Ca2Nb2O7 (phase not stated): band gap 4.3 eV (powder)."], "structure": {"cell": {"a": 3.879, "b": 26.363, "c": 5.594}, "sites": [["Ca", "4a", 0, 0.0505, 0], ["Ca", "4a", 0, 0.2127, 0.4448], ["Nb", "4a", 0, 0.3388, 0.4875], ["Nb", "4a", 0, 0.4415, 0.0109], ["O", "4a", 0, 0.0452, 0.5534], ["O", "4a", 0, 0.1485, 0.0271], ["O", "4a", 0, 0.2829, 0.6988], ["O", "4a", 0, 0.3007, 0.2139], ["O", "4a", 0, 0.3839, 0.8358], ["O", "4a", 0, 0.4111, 0.339], ["O", "4a", 0, 0.4858, 0.735]], "relaxed_in": "r²SCAN", "starting_structure": "a guess, made by putting other elements into another crystal's structure, and relaxing or resizing it with learned potentials"}, "ground_state": {"method": "r²SCAN", "program": "dft", "energy_above_hull_meV_per_atom": 22, "magnetic_order": "none"}, "notes_on_the_results": {"notes": ["Without the coupling, neither edge is a threefold level that lies clear of the other bands, so no split-off energy is given.", "Spins at the valence edge: the band's two branches lie within 1 meV of each other. Near the zone-boundary point k = (0.5, 0.5, 0) they have no splitting that is linear in k, or one with a coefficient under 0.05 eV Å. The fit gives about 0.016, which is too small to be resolved here.", "Spins at the conduction edge: the band's two branches lie within 1 meV of each other. Near Γ they part by 2αk, with a linear coefficient α of 0.07 eV Å along [1 0 0], under 0.05 along [0 1 0], and next to nothing at right angles to both. The spins turn the opposite way to k as k goes round the point, in Dresselhaus's pattern. Their component along any one axis makes up at most 63% of their squared length, with each direction of k weighted by its splitting squared. Rashba's pattern makes up 2% of the spins' squared length, with the same weights.", "The remaining notes are on the crystal's structure and ground state.", "The crystal lies 22 meV per atom above another structure of this formula, in space group Pna2_1."]}, "run_times": {"this_property": ["r²SCAN+SOC single point with band energies (22 atoms, 40 k-points, with a search for the band edges over many further k-points): 85 s on 16 vCPUs (AMD EPYC)."]}}